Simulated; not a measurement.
{"material": "amorphous Ta₂Zr₂O₉ on Ge", "family": "amorphous insulators on silicon, germanium and other cubic channels", "design": {"channel": "Ge", "host": "Ta", "guest": "Zr", "share": 0.5, "nitrogen": 0}, "what": "one cell of amorphous Ta₂Zr₂O₉", "formula": "Ta16Zr16O72", "method": "Quenched from the melt with the learned potential PET-MAD, which also gave the vibrations, and relaxed with its cell in r²SCAN (our DFT code). The gap with vibrations is from one snapshot, so its difference from the gap at rest is noisy. A gap is at Γ. It passes over one filled level for every 20 anions, and up to as many empty ones that are spread over fewer than ten atoms. The optical permittivity is from r²SCAN in VASP.", "check_against_measurements": {"summary": "This method failed its check, against internal photoemission from one group on 12 channels and photoemission from seven groups on silicon. Between channels, a change in the insulator's conduction edge over the channel's valence edge was 0.68 eV off (root mean square), where 0.5 was allowed and predicting no change gives 0.70. A change of insulator was 0.69 eV off for electrons, against 0.64, and 0.87 for holes, against 0.92. Without silica, both were about twice as far off as predicting no change. Against internal photoemission, the conduction edges of insulators other than silica lay 0.5 eV too low on silicon, on average, and 0.5 eV too high on germanium. Barriers for holes were 0.7 eV too high on average, and Al₂O₃'s and HfO₂'s on silicon 0.9 to 2.3 eV too high. Nine of the alloy channels weren't compared, SiGe among them. The channel's gap, which the barrier for electrons subtracts, is unchecked, as are the density, the permittivity and the bonds.", "properties": {}}, "caveats": ["By our own rule, a cell is partly crystallised if its cations' strongest Bragg peak is over half a perfect crystal's. Glassy ones have 0.15 to 0.4 of it, and some lie between.", "The hybrid's gaps of these glasses can miss those of real films by about 2 eV either way. Silica's is 9.9 eV against a measured 8.9 (Afanas'ev and Stesmans, 2000)."], "quench_ps": 13.8, "partly_crystallised": false, "density_g_cm3": 6.001, "optical_permittivity_zz": 3.851, "gap_ev": {"r2scan": 4.069, "hse06": 5.139, "dielectric_dependent_pbe0": 5.997, "dielectric_dependent_pbe0_with_vibrations": 5.398}, "cations": {"Ta": {"anions_around": 5.625, "median_bond_angstrom": 1.968}, "Zr": {"anions_around": 6.125, "median_bond_angstrom": 2.122}}, "largest_force_left_ev_angstrom": 0.042, "structure_from_learned_potential": {"lattice_angstrom": [[11.621, 0.0, 0.0], [0.0, 11.621, 0.0], [0.0, 0.0, 11.621]], "sites_fractional": [["Ta", 0.0486, 0.5828, 0.488], ["Ta", 0.9157, 0.1675, 0.3931], ["O", 0.4554, 0.0082, 0.5686], ["O", 0.8842, 0.9792, 0.602], ["O", 0.183, 0.9639, 0.6254], ["O", 0.7048, 0.5701, 0.5983], ["O", 0.4028, 0.7999, 0.1655], ["Zr", 0.0143, 0.8535, 0.1315], ["O", 0.0381, 0.7047, 0.0518], ["O", 0.3071, 0.1726, 0.9618], ["Ta", 0.5137, 0.9107, 0.1283], ["O", 0.8114, 0.206, 0.2744], ["O", 0.1892, 0.8196, 0.4477], ["Zr", 0.4449, 0.6622, 0.0509], ["Ta", 0.1881, 0.8013, 0.609], ["Ta", 0.2194, 0.2807, 0.8734], ["O", 0.6795, 0.1228, 0.7281], ["O", 0.2939, 0.6212, 0.1777], ["O", 0.9274, 0.7573, 0.2514], ["O", 0.0948, 0.3767, 0.77], ["O", 0.5763, 0.5814, 0.951], ["Ta", 0.2961, 0.5192, 0.5018], ["Zr", 0.8398, 0.1353, 0.6616], ["O", 0.0295, 0.2688, 0.3406], ["Zr", 0.5192, 0.4022, 0.9413], ["O", 0.9984, 0.0135, 0.0603], ["O", 0.1334, 0.4314, 0.5059], ["Zr", 0.9257, 0.8797, 0.4744], ["O", 0.6366, 0.2984, 0.1981], ["O", 0.3942, 0.016, 0.0769], ["O", 0.705, 0.4083, 0.0056], ["O", 0.1823, 0.5586, 0.9606], ["O", 0.0146, 0.7375, 0.5512], ["O", 0.1592, 0.8773, 0.9954], ["Zr", 0.1304, 0.2879, 0.6015], ["O", 0.7568, 0.746, 0.8895], ["Zr", 0.9412, 0.576, 0.1818], ["Zr", 0.4633, 0.0923, 0.9239], ["O", 0.9547, 0.5703, 0.3656], ["O", 0.855, 0.4249, 0.201], ["O", 0.4045, 0.8382, 0.3769], ["O", 0.1642, 0.7934, 0.7753], ["Zr", 0.0924, 0.2873, 0.1816], ["Zr", 0.7524, 0.5798, 0.9637], ["O", 0.1619, 0.1316, 0.1752], ["O", 0.5831, 0.3943, 0.7779], ["O", 0.9301, 0.5045, 0.0062], ["Zr", 0.7435, 0.785, 0.2462], ["O", 0.1013, 0.1497, 0.9293], ["O", 0.5927, 0.7662, 0.5324], ["O", 0.2187, 0.1969, 0.7266], ["O", 0.7855, 0.642, 0.1191], ["O", 0.7849, 0.835, 0.4077], ["Ta", 0.5864, 0.2527, 0.7008], ["O", 0.2034, 0.6204, 0.6008], ["Ta", 0.8059, 0.4704, 0.6644], ["Zr", 0.3219, 0.0542, 0.6774], ["O", 0.1353, 0.3671, 0.9916], ["O", 0.159, 0.8618, 0.2217], ["O", 0.3422, 0.406, 0.3783], ["Zr", 0.6046, 0.5962, 0.4537], ["O", 0.5918, 0.7794, 0.0629], ["O", 0.9184, 0.1831, 0.8056], ["Ta", 0.1651, 0.7309, 0.9217], ["O", 0.4845, 0.2053, 0.3549], ["O", 0.7734, 0.1769, 0.4833], ["O", 0.0944, 0.483, 0.1822], ["O", 0.4314, 0.6025, 0.4769], ["O", 0.263, 0.3397, 0.1708], ["Ta", 0.3884, 0.2787, 0.4614], ["Zr", 0.2653, 0.7594, 0.2992], ["Zr", 0.1984, 0.048, 0.0382], ["O", 0.6402, 0.6637, 0.3057], ["O", 0.3386, 0.3914, 0.595], ["O", 0.9621, 0.0162, 0.3677], ["O", 0.3475, 0.3735, 0.8691], ["O", 0.8402, 0.9849, 0.8908], ["O", 0.3582, 0.9883, 0.8241], ["O", 0.3308, 0.7167, 0.9414], ["O", 0.6381, 0.4283, 0.4111], ["O", 0.2589, 0.1931, 0.5077], ["O", 0.9538, 0.254, 0.0776], ["Ta", 0.04, 0.4898, 0.8895], ["Ta", 0.7386, 0.8865, 0.9606], ["Ta", 0.7761, 0.307, 0.1188], ["O", 0.9844, 0.2073, 0.5582], ["O", 0.9447, 0.4957, 0.5916], ["O", 0.5402, 0.2369, 0.9641], ["O", 0.191, 0.6044, 0.3852], ["O", 0.7777, 0.17, 0.0172], ["O", 0.8426, 0.5068, 0.8148], ["O", 0.5383, 0.2735, 0.5488], ["Ta", 0.463, 0.8531, 0.522], ["Ta", 0.9266, 0.1272, 0.9607], ["O", 0.0422, 0.6331, 0.829], ["O", 0.5935, 0.9755, 0.9786], ["Ta", 0.2435, 0.4819, 0.1055], ["O", 0.7611, 0.3162, 0.6564], ["Zr", 0.6491, 0.2668, 0.3673], ["O", 0.8153, 0.877, 0.0993], ["O", 0.4098, 0.4876, 0.0562], ["O", 0.3533, 0.7962, 0.6251], ["O", 0.6201, 0.9269, 0.2436], ["O", 0.4534, 0.1765, 0.7525]]}, "structure_after_r2scan": {"lattice_angstrom": [[11.224, 0.204, 0.001], [0.204, 11.846, -0.373], [0.001, -0.373, 11.476]], "sites_fractional": [["Ta", 0.0189, 0.5781, 0.5222], ["Ta", 0.9359, 0.1562, 0.3905], ["O", 0.4435, 0.9935, 0.5474], ["O", 0.9203, 0.982, 0.5774], ["O", 0.177, 0.9534, 0.6158], ["O", 0.6717, 0.5864, 0.6557], ["O", 0.3941, 0.8122, 0.1535], ["Zr", 0.0139, 0.874, 0.1408], ["O", 0.035, 0.7172, 0.0585], ["O", 0.3106, 0.1695, 0.9486], ["Ta", 0.5079, 0.9167, 0.1215], ["O", 0.8203, 0.2183, 0.2842], ["O", 0.149, 0.8016, 0.4346], ["Zr", 0.4378, 0.6722, 0.034], ["Ta", 0.1716, 0.7943, 0.6082], ["Ta", 0.2033, 0.2741, 0.875], ["O", 0.6794, 0.1003, 0.7147], ["O", 0.2818, 0.6373, 0.1362], ["O", 0.936, 0.7714, 0.2637], ["O", 0.0957, 0.3805, 0.7566], ["O", 0.5757, 0.5806, 0.9342], ["Ta", 0.2939, 0.5102, 0.4779], ["Zr", 0.8489, 0.1224, 0.6544], ["O", 0.0442, 0.2622, 0.3443], ["Zr", 0.5337, 0.4101, 0.942], ["O", 0.999, 0.0286, 0.0709], ["O", 0.1184, 0.438, 0.4923], ["Zr", 0.9527, 0.8677, 0.4468], ["O", 0.6499, 0.3455, 0.2458], ["O", 0.391, 0.0244, 0.068], ["O", 0.6993, 0.4146, 0.0265], ["O", 0.1696, 0.5601, 0.9409], ["O", 0.9975, 0.7403, 0.5741], ["O", 0.1513, 0.8806, 0.9929], ["Zr", 0.1407, 0.2979, 0.5915], ["O", 0.7756, 0.7384, 0.896], ["Zr", 0.953, 0.5942, 0.186], ["Zr", 0.4638, 0.0858, 0.9013], ["O", 0.9651, 0.5885, 0.3753], ["O", 0.8864, 0.4322, 0.2091], ["O", 0.4085, 0.7943, 0.3733], ["O", 0.1459, 0.7935, 0.7706], ["Zr", 0.0885, 0.3171, 0.1874], ["Zr", 0.7553, 0.5866, 0.9676], ["O", 0.1688, 0.1586, 0.1704], ["O", 0.6028, 0.4043, 0.7726], ["O", 0.9275, 0.5221, 0.0108], ["Zr", 0.7359, 0.7865, 0.2646], ["O", 0.0984, 0.154, 0.9316], ["O", 0.5985, 0.7638, 0.5495], ["O", 0.2032, 0.1939, 0.7225], ["O", 0.7814, 0.6488, 0.132], ["O", 0.7849, 0.8457, 0.4186], ["Ta", 0.5926, 0.2395, 0.7213], ["O", 0.1876, 0.616, 0.5837], ["Ta", 0.7575, 0.4541, 0.6696], ["Zr", 0.3121, 0.0537, 0.6596], ["O", 0.1087, 0.375, 0.978], ["O", 0.1658, 0.8814, 0.2224], ["O", 0.3427, 0.376, 0.3747], ["Zr", 0.6195, 0.5954, 0.4837], ["O", 0.5866, 0.7865, 0.0418], ["O", 0.9081, 0.1732, 0.8136], ["Ta", 0.1503, 0.7312, 0.9182], ["O", 0.5115, 0.198, 0.3619], ["O", 0.7837, 0.1558, 0.478], ["O", 0.1086, 0.5002, 0.1717], ["O", 0.4486, 0.5631, 0.4988], ["O", 0.2649, 0.3487, 0.1467], ["Ta", 0.3957, 0.2613, 0.4687], ["Zr", 0.2604, 0.7539, 0.2844], ["Zr", 0.1987, 0.0556, 0.0429], ["O", 0.6584, 0.6578, 0.3335], ["O", 0.3132, 0.3747, 0.59], ["O", 0.9726, 0.0065, 0.3369], ["O", 0.3306, 0.3803, 0.9105], ["O", 0.8425, 0.9813, 0.9039], ["O", 0.3741, 0.9799, 0.8008], ["O", 0.3229, 0.713, 0.917], ["O", 0.6994, 0.4293, 0.4906], ["O", 0.2675, 0.1709, 0.5063], ["O", 0.9527, 0.2596, 0.0847], ["Ta", 0.0192, 0.495, 0.8722], ["Ta", 0.7426, 0.8814, 0.9657], ["Ta", 0.7814, 0.3228, 0.1438], ["O", 0.9929, 0.2033, 0.5534], ["O", 0.9066, 0.4999, 0.6019], ["O", 0.5597, 0.238, 0.897], ["O", 0.247, 0.5971, 0.3584], ["O", 0.7659, 0.1831, 0.0372], ["O", 0.8403, 0.4835, 0.8177], ["O", 0.5415, 0.2782, 0.5633], ["Ta", 0.4582, 0.8371, 0.521], ["Ta", 0.9158, 0.1308, 0.9697], ["O", 0.0203, 0.6389, 0.8234], ["O", 0.5962, 0.981, 0.9781], ["Ta", 0.2546, 0.4786, 0.0686], ["O", 0.7582, 0.2894, 0.6639], ["Zr", 0.6689, 0.2718, 0.3994], ["O", 0.8095, 0.8816, 0.1117], ["O", 0.4316, 0.4999, 0.0681], ["O", 0.3441, 0.7777, 0.6144], ["O", 0.6032, 0.9211, 0.2514], ["O", 0.4408, 0.1687, 0.729]]}, "run_times": ["r²SCAN and HSE06 on the channel's crystal in our DFT code (8 atoms): 44 s on 16 vCPUs (Intel Xeon).", "melt, quench and vibrations of the glass with PET-MAD, 6 runs (104 atoms): 978 to 2,252 s each on 4 vCPUs (AMD EPYC, Intel Xeon).", "r²SCAN relaxation of the glass in our DFT code, 6 runs (104 atoms): 138 to 628 s each on 16 vCPUs (AMD EPYC, Intel Xeon).", "levels of the glass in our DFT code, once with HSE06 and twice with dielectric-dependent PBE0, 6 runs (104 atoms): 210 to 450 s each on 16 vCPUs (AMD EPYC).", "melt and quench of the insulator on the channel with PET-MAD, 10 runs (221 atoms): 665 to 1,558 s each on 16 vCPUs (AMD EPYC, Intel Xeon).", "r²SCAN relaxation of the stack in our DFT code, 10 runs (221 atoms): 251 to 601 s each on 16 vCPUs (AMD EPYC, Intel Xeon)."]}